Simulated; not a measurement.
{"formula": "La2NiHfS5", "space_group": "Cmc2_1", "property": "Bader charges", "method": {"name": "r²SCAN, with Bader's analysis of the density", "program": "our DFT code", "known_error": "In our tests on over 100 crystals, our DFT code's and VASP's mean charges of an element differed by 0.01 e in the median, and by about 0.3 e at most, in perchlorates, where our DFT code's match a calculation with all the electrons."}, "notes": ["Sites are numbered by element in the order of the structure's list, and are given only where an element's atoms differ by 0.05 e or more.", "A Bader charge is not an oxidation state: in a salt it's usually smaller, and in an alloy it also counts how the atoms share the space.", "Our own script averages the atoms' charges, and gives any maximum of the density on a bond between two like atoms of a non-metal or metalloid to those atoms.", "Electrons between the atoms, as in an electride, count as an atom's unless the density has a maximum there.", "The values leave out spin–orbit coupling."], "caution": "The crystal's structure or ground state is in some doubt; see the notes after the results.", "values": {"mean_charges_e": {"La": 1.86, "Ni": 0.25, "Hf": 2.06, "S": -1.21}, "charges_of_unlike_sites_e": {"S1": -1.04, "S2": -1.25, "S3": -1.29, "S4": -1.29, "S5": -1.16}, "mean_basin_volumes_Å3": {"La": 20.1, "Ni": 12.4, "Hf": 12.8, "S": 24.1}}, "structure": {"cell": {"a": 3.837, "b": 16.47, "c": 11.757}, "sites": [["La", "4a", 0, 0.1182, 0], ["La", "4a", 0, 0.1187, 0.3618], ["Ni", "4a", 0, 0.4315, 0.0963], ["Hf", "4a", 0, 0.1785, 0.6814], ["S", "4a", 0, 0.0309, 0.6911], ["S", "4a", 0, 0.3052, 0.0332], ["S", "4a", 0, 0.3026, 0.3346], ["S", "4a", 0, 0.3409, 0.6813], ["S", "4a", 0, 0.5001, 0.9326]], "relaxed_in": "r²SCAN", "starting_structure": "a calculated one from the Alexandria database"}, "ground_state": {"method": "r²SCAN", "program": "our DFT code", "energy_above_hull_meV_per_atom": 50, "magnetic_order": "none"}, "notes_on_the_results": {"notes": ["The remaining notes are on the crystal's structure and ground state.", "The ground state's bands, in r²SCAN, touch or overlap only slightly, and that functional can close a real gap."]}, "run_times": {"this_property": ["Our DFT code, r²SCAN single point with Bader charges (18 atoms, 240 k-points): 47 s on 16 vCPUs (AMD EPYC)."]}}